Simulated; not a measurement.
{"formula": "PuBr2F", "space_group": "P6_3/mmc", "property": "band gap", "method": {"name": "HSE06, without phonons or spin–orbit coupling", "program": "dft", "known_error": "We have no test on such magnets, and in our tests on four magnetic dioxides of actinides HSE06 missed the measured gap by 0.3 eV on average."}, "notes": ["The least direct gap is taken within one spin.", "HSE06's band edges were sought on its k-mesh, at points where the ground state's bands lie at or near their edges, and where its own levels pointed to a narrower gap. So a place that symmetry doesn't fix is usually taken from those bands, and is only rough.", "HSE06 with spin–orbit coupling isn't set up here for magnets.", "Spin–orbit coupling, which is left out, splits a partly filled f shell, and may change this gap markedly.", "Coordinates of k are in the reciprocal axes of the conventional cell.", "The remaining notes are on the crystal's structure and ground state.", "A partly filled 5f shell has several states in r²SCAN, and a calculation can end in one that is up to 0.1 eV per atom above the lowest, with another gap and another ranking of the magnetic orders.", "r²SCAN puts the filled 5f levels of plutonium too high and the empty ones too low, so the real gap may be much wider than r²SCAN's, as it was by 1.5 to 2 eV in our tests of three dioxides.", "The ground state's two gaps alone don't show whether spin–orbit coupling has inverted the bands.", "r²SCAN+rVV10 can choose the wrong magnetic order, or give one to a crystal that really has none."], "caution": "Some of these results are doubtful; see the notes after them.", "values": {"band_gap_eV": 3.22, "gap_type": "indirect, but nearly direct", "valence_top_at": "Γ", "conduction_bottom_at": "near k = (0.1, 0.1, 0.5)", "least_direct_gap_eV": 3.25, "least_direct_gap_at": "near k = (0.11, 0.11, 0)", "band_gap_with_spin_orbit_eV": null}, "structure": {"cell": {"a": 4.112, "c": 13.894}, "sites": [["Pu", "2b", 0, 0, 0.25], ["Br", "4f", "1/3", "2/3", 0.6103], ["F", "2c", "1/3", "2/3", 0.25]], "relaxed_in": "r²SCAN+rVV10", "starting_structure": "a calculated one, made by putting other elements into a structure from the Materials Project or the Crystallography Open Database and relaxing it with the learned potential PET-OMat"}, "ground_state": {"method": "r²SCAN+rVV10", "program": "dft", "energy_above_hull_meV_per_atom": 0, "band_gap_eV": 0.63, "band_gap_with_spin_orbit_eV": 0.54, "magnetic_order": "ferromagnetic", "kind_of_order_is_decided_in_this_method": false}, "notes_on_the_results": {"notes": ["Both edges belong to the majority spin.", "HSE06's state is the lower of two that were found with the d or f orbitals filled differently, by 3 meV per atom.", "The remaining notes are on the crystal's structure and ground state.", "The ground state's moments on plutonium are the spins alone, without the orbital moments that spin–orbit coupling brings. The real moments on plutonium, and their order, may be quite different, or they may vanish.", "The magnetic order is undecided, since the lowest states are too close to rank with confidence.", "A distortion to a lower symmetry shifts atoms by up to 0.03 Å, which is averaged out in the structure that is given."]}, "run_times": {"this_property": ["HSE06 single point with band energies, 2 runs (8 atoms, 30 k-points, bands at 4 k-points, spin-polarised): 2.5 to 4.8 min each on 16 vCPUs.", "PBEsol+U single point, 2 runs (8 atoms, 12 k-points, spin-polarised): 12 to 15 s each on 4 vCPUs (Intel Xeon).", "PBEsol+U search for the lowest filling of the orbitals (8 atoms, 12 k-points, spin-polarised, light settings): 1.7 min on 4 vCPUs (Intel Xeon).", "Together these used 2.1 vCPU-hours."]}}